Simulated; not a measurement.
{"formula": "Rb2CrSnF6", "space_group": "C2/m", "property": "relaxed structure and formation energy", "method": {"name": "r²SCAN+U (U = 1 eV on Cr)", "program": "dft", "known_error": "On oxides and halides with a U in our tests, it missed measured formation enthalpies by 0.03 eV per atom and volumes by 1% on average. Its competing phases and elements may have used any of our builds. Put on one zero, their energies agreed within 0.13 meV per atom in nine of ten, but about one magnetic run in fifty ended in another state."}, "notes": ["A learned potential took the relaxation's first steps, and DFT finished it. No distortion of lower symmetry was looked for, except any that an order of spins or orbitals brings, so the crystal may be unstable against one.", "The values with spin–orbit coupling rest on a further run, with no atom moved and the spins started along c. All the others leave it out.", "The hull is built from a list of measured and predicted phases of these elements, in the same method. Most of those were relaxed by a learned potential and then loosely by DFT, which in a few left the potential's cell as it was.", "The energies of the metals with a U, and of O₂, F₂ and Cl₂, each have a shift that is fitted to measured formation enthalpies.", "In our tests on fluorides of Cr and Co, the method favoured the metal's higher valence by about 0.2 eV per metal atom, which bears on the energy above the hull.", "A label such as F1 counts that element's sites, in the structure's order.", "The formation energy is relative to bcc Rb, Cr's fitted energy, grey Sn and F₂'s fitted energy.", "Our list of phases has no other structure of this formula, so none was compared.", "Its gap is called direct or indirect in the zone of the magnetic cell, which is twice as large as the crystal's primitive cell and folds its bands.", "In our tests on five chlorides and bromides, the gap in r²SCAN with a U was up to 1.5 eV too narrow. We have tested no fluoride, whose gap may be several eV too narrow.", "r²SCAN+U can choose the wrong magnetic order, or give one to a crystal that really has none."], "caution": "Some of these results are doubtful; see the notes after them.", "values": {"formation_energy_eV_per_atom": -2.707, "energy_above_hull_meV_per_atom": 160, "band_gap_eV": 1.83, "gap_is_direct": false, "least_direct_gap_eV": 1.91, "density_g_per_cm3": 4.29, "volume_Å3_per_atom": 17.64, "magnetic_order": "antiferromagnetic", "kind_of_order_is_decided_in_this_method": true, "net_moment_μB_per_formula_unit": 0.0, "formation_energy_with_spin_orbit_eV_per_atom": -2.703, "band_gap_with_spin_orbit_eV": 1.81, "dimensions_of_bonding": 3, "is_polar": false, "nearest_neighbours_Å": {"Cr–F": 2.0, "Sn–F": 2.32, "Rb–F": 2.88}, "neighbours": {"Rb": "12 F at 2.88 to 3.48 Å [distorted RbF₁₂ cuboctahedron]", "Cr": "6 F (4 at 2.00 and 2 at 2.37 Å) [CrF₆ octahedron, uneven bonds]", "Sn": "6 F (2 at 2.32 and 4 at 2.38 Å) [SnF₆ octahedron, angles 87 to 93°]", "F1": "1 Sn at 2.32 Å, 1 Cr at 2.37 Å (Sn–F–Cr 167°) and 4 Rb (1 at 2.88, 2 at 3.07 and 1 at 3.33 Å)", "F2": "1 Cr at 2.00 Å, 1 Sn at 2.38 Å (Cr–F–Sn 167°) and 4 Rb at 2.98 to 3.48 Å"}, "shortest_distances_of_other_pairs_Å": {"Rb–Cr": 3.82, "Rb–Sn": 3.85}, "lowest_mixture_of_other_formulas": [{"formula": "Rb2CrF5", "space_group": "Pnma", "share_of_atoms": 0.675, "formation_energy_eV_per_atom": -3.13, "structure_is_from": "the Materials Project"}, {"formula": "RbSn2F5", "space_group": "P1", "share_of_atoms": 0.2, "formation_energy_eV_per_atom": -2.613, "structure_is_by_analogy": true}, {"formula": "Rb2Cr5F17", "space_group": "Cmcm", "share_of_atoms": 0.075, "formation_energy_eV_per_atom": -3.085}, {"formula": "Sn", "share_of_atoms": 0.05}], "energy_above_that_mixture_meV_per_atom": 160}, "structure": {"cell": {"a": 11.065, "b": 6.097, "c": 6.206, "beta": 122.59}, "sites": [["Rb", "4i", 0.2538, 0, 0.7614], ["Cr", "2a", 0, 0, 0], ["Sn", "2d", 0, 0.5, 0.5], ["F", "4i", 0.2522, 0, 0.2957], ["F", "8j", 0.0262, 0.2313, 0.8006]], "relaxed_in": "r²SCAN+U (U = 1 eV on Cr)", "before_relaxation": {"source": "a calculated one from the Alexandria database", "space_group": "C2/m", "cell": {"a": 11.218, "b": 6.221, "c": 6.313, "beta": 123}, "sites": [["Rb", "4i", 0.2533, 0, 0.76], ["Cr", "2a", 0, 0, 0], ["Sn", "2d", 0, 0.5, 0.5], ["F", "4i", 0.2519, 0, 0.3014], ["F", "8j", 0.0278, 0.2323, 0.8003]]}}, "notes_on_the_results": {"notes": ["Through its 6 F, Cr shares corners with 6 Sn. Through its 6 F, Sn shares corners with 6 Cr. That count leaves out Rb.", "Occupations of the d shells' natural orbitals, out of 1 for each spin, with U = 1 eV on Cr: Cr, majority 0.99 × 2, 0.98, 0.95, 0.18 and minority 0.13, 0.07, 0.05, 0.04 × 2.", "The electrons with a U may settle in several states, and this is the lowest that a search found in this cell."]}, "run_times": {"relaxation_and_ground_state": ["The learned potential PET-OMat, first guess at the structure, which DFT may not use (10 atoms): 13 s on 4 vCPUs (AMD EPYC).", "r²SCAN+U single point, 10 runs (spin-polarised): from 11 s (10 atoms, 48 k-points, light settings) to 27 s (10 atoms, 48 k-points) on 4 vCPUs (Intel Xeon), summing to 3.3 min.", "r²SCAN+U single point, 4 runs (spin-polarised): from 10 s (20 atoms, 24 k-points, light settings) to 27 s (20 atoms, 108 k-points) on 16 vCPUs (Intel Xeon), summing to 67 s.", "r²SCAN+U search for the lowest filling of the orbitals, 2 runs (spin-polarised, light settings): 16 s (10 atoms, 16 k-points) and 20 s (20 atoms, 12 k-points) on 4 vCPUs (Intel Xeon).", "r²SCAN+U relaxation (10 atoms, 48 k-points, spin-polarised, 6 steps): 22 s on 16 vCPUs (Intel Xeon).", "r²SCAN+U single point with band energies, 4 runs (20 atoms, spin-polarised): from 10 s (24 k-points, bands at 15 k-points) to 72 s (108 k-points, bands at 135 k-points) on 16 vCPUs (Intel Xeon), summing to 3.1 min.", "r²SCAN+U+SOC single point with band energies (20 atoms, 24 k-points, bands at 15 k-points): 65 s on 16 vCPUs (Intel Xeon).", "Together these used 1.8 vCPU-hours."]}}